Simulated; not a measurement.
{"material": "amorphous Sn₀.₇La₀.₃O₁.₈₅ on GaN", "family": "amorphous insulators on GaN and silicon carbide", "design": {"channel": "GaN", "host": "Sn", "guest": "La", "share": 0.3, "nitrogen": 0}, "what": "one cell of amorphous Sn₀.₇La₀.₃O₁.₈₅", "formula": "La12Sn28O74", "method": "Quenched from the melt with the learned potential PET-MAD, which also gave the vibrations, and relaxed with its cell in r²SCAN (our DFT code). The gap with vibrations is from one snapshot, so its difference from the gap at rest is noisy. A gap is at Γ. It passes over one filled level for every 20 anions, and up to as many empty ones that are spread over fewer than ten atoms. The optical permittivity is from r²SCAN in VASP.", "check_against_measurements": {"summary": "Barriers for holes were compared with 18 photoemission values from three groups, mostly of simple oxides on GaN. A change of insulator within one group's values was 0.63 eV off, against 1.03 eV for predicting no change, but among the metal oxides alone it was hardly better than predicting no change. Barriers for electrons failed the same check (1.6 eV off, no better than no change), and oxynitrides, the interface's own dipole and the other properties are unchecked.", "properties": {"barrier for holes": {"bar": "missed, with an error in a change of 0.63 eV, where 0.5 was allowed and predicting no change gives 1.03", "least_change_taken_as_resolved": "0.65 eV"}}, "failed": {"barrier for electrons": "an error in a change of 1.63 eV, against a bar of 0.50 and 1.60 for predicting no change"}}, "known_limit": "Against 12 measured cases on GaN and SiC, ten of this method's conduction edges were within about 0.8 eV, as often high as low. MgO's was about 3 eV too low, and that of an oxide of Al and Ti 1.5 eV too high. So a change in the barrier for electrons between insulators was no better than predicting none.", "caveats": ["By our own rule, a cell is partly crystallised if its cations' strongest Bragg peak is over half a perfect crystal's. Glassy ones have 0.15 to 0.4 of it, and some lie between.", "The hybrid's gaps of these glasses can miss those of real films by about 2 eV either way. Silica's is 9.9 eV against a measured 8.9 (Afanas'ev and Stesmans, 2000), and MgO's barriers on GaN are 2.3 eV for holes and 0.1 for electrons, against a measured 1.2 and 2.8 (Supardan and colleagues, 2019)."], "quench_ps": 13.8, "partly_crystallised": false, "density_g_cm3": 6.247, "optical_permittivity_zz": 4.04, "gap_ev": {"r2scan": 2.397, "hse06": 3.41, "dielectric_dependent_pbe0": 4.123, "dielectric_dependent_pbe0_with_vibrations": 3.81}, "cations": {"La": {"anions_around": 7.333, "median_bond_angstrom": 2.531}, "Sn": {"anions_around": 5.571, "median_bond_angstrom": 2.052}}, "largest_force_left_ev_angstrom": 0.023, "structure_from_learned_potential": {"lattice_angstrom": [[11.819, 0.0, 0.0], [0.0, 11.819, 0.0], [0.0, 0.0, 11.819]], "sites_fractional": [["La", 0.3941, 0.3433, 0.6124], ["O", 0.1177, 0.1955, 0.4016], ["O", 0.4699, 0.7201, 0.431], ["O", 0.6237, 0.6138, 0.2826], ["O", 0.3547, 0.4668, 0.7751], ["O", 0.9642, 0.6047, 0.8993], ["La", 0.8011, 0.4693, 0.9348], ["La", 0.6958, 0.8009, 0.1572], ["O", 0.8066, 0.1052, 0.7662], ["Sn", 0.5259, 0.219, 0.1131], ["O", 0.2873, 0.7014, 0.1389], ["O", 0.2635, 0.7539, 0.5559], ["Sn", 0.1879, 0.0882, 0.6554], ["Sn", 0.1692, 0.6338, 0.469], ["O", 0.8619, 0.3957, 0.3245], ["O", 0.5566, 0.8153, 0.9957], ["O", 0.5816, 0.3934, 0.8072], ["Sn", 0.7656, 0.116, 0.9497], ["O", 0.1608, 0.1828, 0.9656], ["O", 0.2608, 0.4205, 0.9945], ["Sn", 0.14, 0.0302, 0.4075], ["La", 0.1158, 0.9858, 0.9197], ["O", 0.6754, 0.308, 0.6164], ["O", 0.153, 0.2952, 0.1754], ["La", 0.3563, 0.685, 0.7241], ["Sn", 0.3749, 0.8649, 0.49], ["O", 0.8294, 0.9156, 0.5904], ["O", 0.4582, 0.9758, 0.394], ["O", 0.0738, 0.745, 0.387], ["O", 0.2695, 0.0095, 0.5205], ["O", 0.9028, 0.1992, 0.5713], ["O", 0.3586, 0.8363, 0.8627], ["O", 0.3674, 0.2702, 0.1809], ["O", 0.7825, 0.9564, 0.283], ["Sn", 0.3941, 0.9643, 0.2327], ["Sn", 0.5875, 0.4853, 0.1568], ["O", 0.7466, 0.4233, 0.116], ["O", 0.0595, 0.0106, 0.5605], ["O", 0.9903, 0.3507, 0.9792], ["Sn", 0.766, 0.2917, 0.2229], ["Sn", 0.6308, 0.4849, 0.6757], ["O", 0.3085, 0.3378, 0.4255], ["Sn", 0.6421, 0.7244, 0.883], ["O", 0.6954, 0.689, 0.588], ["O", 0.6136, 0.5712, 0.9958], ["O", 0.9636, 0.693, 0.6378], ["Sn", 0.4749, 0.4893, 0.9025], ["La", 0.1555, 0.4853, 0.836], ["O", 0.9958, 0.9073, 0.7723], ["O", 0.0529, 0.7993, 0.9714], ["La", 0.1328, 0.8164, 0.2042], ["Sn", 0.6086, 0.623, 0.453], ["Sn", 0.9398, 0.6962, 0.0494], ["Sn", 0.6457, 0.1715, 0.7132], ["O", 0.7114, 0.4883, 0.5086], ["Sn", 0.0162, 0.7413, 0.795], ["O", 0.7878, 0.9786, 0.0479], ["O", 0.4327, 0.5434, 0.1912], ["Sn", 0.2557, 0.2383, 0.307], ["Sn", 0.6564, 0.8674, 0.6107], ["La", 0.6384, 0.0456, 0.3911], ["O", 0.6711, 0.8514, 0.4411], ["Sn", 0.9036, 0.0008, 0.175], ["O", 0.4731, 0.8605, 0.6307], ["O", 0.2966, 0.8434, 0.3278], ["O", 0.0186, 0.9599, 0.3215], ["O", 0.2271, 0.2465, 0.6384], ["O", 0.7918, 0.2843, 0.8724], ["O", 0.9162, 0.4362, 0.5524], ["O", 0.7813, 0.5325, 0.7367], ["O", 0.8363, 0.6199, 0.1661], ["O", 0.9243, 0.8248, 0.1686], ["O", 0.3801, 0.625, 0.938], ["O", 0.8572, 0.6393, 0.4158], ["O", 0.1926, 0.5189, 0.5899], ["O", 0.6174, 0.1073, 0.8716], ["Sn", 0.4037, 0.6894, 0.2769], ["O", 0.5554, 0.6194, 0.7815], ["O", 0.1682, 0.6746, 0.7865], ["Sn", 0.3874, 0.7774, 0.018], ["Sn", 0.9552, 0.254, 0.8281], ["O", 0.2802, 0.5988, 0.3474], ["O", 0.9401, 0.1293, 0.9509], ["O", 0.5051, 0.5267, 0.5675], ["O", 0.2614, 0.0245, 0.7853], ["O", 0.4197, 0.1606, 0.9865], ["O", 0.9008, 0.1842, 0.1881], ["O", 0.4893, 0.8153, 0.1985], ["O", 0.7828, 0.7333, 0.9761], ["O", 0.0431, 0.1232, 0.7522], ["O", 0.6939, 0.195, 0.0885], ["O", 0.0561, 0.6157, 0.1591], ["La", 0.8915, 0.8346, 0.425], ["Sn", 0.8042, 0.3207, 0.4975], ["O", 0.0784, 0.5033, 0.3683], ["O", 0.5221, 0.073, 0.2038], ["O", 0.5029, 0.3801, 0.0347], ["O", 0.6371, 0.0427, 0.5987], ["Sn", 0.0321, 0.2154, 0.0805], ["O", 0.3104, 0.9223, 0.0868], ["Sn", 0.9336, 0.5507, 0.291], ["La", 0.0914, 0.3537, 0.5325], ["Sn", 0.9188, 0.0382, 0.6589], ["La", 0.4544, 0.0018, 0.8151], ["O", 0.2586, 0.0682, 0.2808], ["O", 0.6548, 0.8565, 0.7788], ["O", 0.0575, 0.0373, 0.1127], ["O", 0.74, 0.2192, 0.3782], ["La", 0.2258, 0.5027, 0.1826], ["O", 0.5911, 0.3281, 0.2386], ["O", 0.4755, 0.1818, 0.6973], ["Sn", 0.2929, 0.2621, 0.0254], ["Sn", 0.847, 0.5866, 0.584], ["O", 0.0322, 0.3711, 0.7421]]}, "structure_after_r2scan": {"lattice_angstrom": [[12.143, 0.197, -0.121], [0.197, 11.663, -0.031], [-0.121, -0.031, 11.594]], "sites_fractional": [["La", 0.3906, 0.3503, 0.6058], ["O", 0.1213, 0.1905, 0.4154], ["O", 0.4721, 0.7222, 0.4279], ["O", 0.6352, 0.6107, 0.2783], ["O", 0.3607, 0.4728, 0.7737], ["O", 0.9711, 0.6071, 0.8979], ["La", 0.8077, 0.477, 0.951], ["La", 0.6903, 0.7963, 0.1578], ["O", 0.7998, 0.0989, 0.7618], ["Sn", 0.5243, 0.2144, 0.107], ["O", 0.2861, 0.6997, 0.1348], ["O", 0.2719, 0.7585, 0.557], ["Sn", 0.1852, 0.0962, 0.6568], ["Sn", 0.1687, 0.6426, 0.4777], ["O", 0.8643, 0.3848, 0.3268], ["O", 0.5616, 0.8155, 0.9938], ["O", 0.5795, 0.3868, 0.8008], ["Sn", 0.7705, 0.1186, 0.941], ["O", 0.1584, 0.1813, 0.9772], ["O", 0.2514, 0.4187, 0.9961], ["Sn", 0.133, 0.0217, 0.411], ["La", 0.1218, 0.985, 0.9207], ["O", 0.6852, 0.309, 0.6155], ["O", 0.1373, 0.2993, 0.1921], ["La", 0.3608, 0.6914, 0.7272], ["Sn", 0.3774, 0.8714, 0.491], ["O", 0.8289, 0.9214, 0.5862], ["O", 0.4525, 0.9836, 0.3907], ["O", 0.0799, 0.7641, 0.3989], ["O", 0.2667, 0.0112, 0.5223], ["O", 0.9098, 0.1977, 0.5701], ["O", 0.3702, 0.8404, 0.8617], ["O", 0.3574, 0.2537, 0.1785], ["O", 0.7755, 0.9567, 0.2715], ["Sn", 0.3863, 0.9661, 0.2286], ["Sn", 0.5809, 0.4806, 0.1607], ["O", 0.7333, 0.4137, 0.1201], ["O", 0.0626, 0.0058, 0.5673], ["O", 0.9847, 0.3531, 0.9957], ["Sn", 0.7613, 0.2815, 0.2235], ["Sn", 0.6364, 0.4795, 0.6747], ["O", 0.2989, 0.3429, 0.418], ["Sn", 0.6464, 0.7268, 0.877], ["O", 0.6977, 0.6942, 0.5823], ["O", 0.6099, 0.5672, 0.0026], ["O", 0.9609, 0.6918, 0.6399], ["Sn", 0.4835, 0.4904, 0.8997], ["La", 0.1651, 0.4942, 0.8273], ["O", 0.9927, 0.9121, 0.7753], ["O", 0.051, 0.8031, 0.9782], ["La", 0.1331, 0.8166, 0.2015], ["Sn", 0.6086, 0.6224, 0.4496], ["Sn", 0.9459, 0.6942, 0.0516], ["Sn", 0.643, 0.1739, 0.708], ["O", 0.7167, 0.4895, 0.5051], ["Sn", 0.0159, 0.745, 0.7968], ["O", 0.7971, 0.9744, 0.0318], ["O", 0.4326, 0.5352, 0.2116], ["Sn", 0.247, 0.2308, 0.3088], ["Sn", 0.6607, 0.8731, 0.6047], ["La", 0.6322, 0.0478, 0.3788], ["O", 0.6685, 0.8543, 0.4307], ["Sn", 0.9, 0.9954, 0.1688], ["O", 0.4794, 0.8658, 0.6297], ["O", 0.2987, 0.8439, 0.3271], ["O", 0.0076, 0.9664, 0.3221], ["O", 0.2291, 0.2551, 0.6469], ["O", 0.7993, 0.2898, 0.8719], ["O", 0.9152, 0.4355, 0.5585], ["O", 0.7779, 0.5372, 0.7415], ["O", 0.8546, 0.5884, 0.1484], ["O", 0.9168, 0.8149, 0.176], ["O", 0.3859, 0.6255, 0.9399], ["O", 0.8641, 0.6387, 0.4127], ["O", 0.1936, 0.5221, 0.5969], ["O", 0.6183, 0.1163, 0.8693], ["Sn", 0.3923, 0.6894, 0.279], ["O", 0.5587, 0.6191, 0.7802], ["O", 0.1699, 0.6897, 0.787], ["Sn", 0.3936, 0.7785, 0.021], ["Sn", 0.962, 0.2635, 0.8382], ["O", 0.2722, 0.6047, 0.3526], ["O", 0.9436, 0.1313, 0.9521], ["O", 0.513, 0.5239, 0.5616], ["O", 0.2641, 0.0326, 0.788], ["O", 0.4204, 0.1618, 0.973], ["O", 0.8971, 0.1777, 0.1877], ["O", 0.4787, 0.8083, 0.1898], ["O", 0.7816, 0.7181, 0.9779], ["O", 0.0442, 0.1289, 0.7549], ["O", 0.6902, 0.1838, 0.0885], ["O", 0.0653, 0.6211, 0.1645], ["La", 0.8912, 0.8363, 0.4213], ["Sn", 0.8098, 0.319, 0.497], ["O", 0.0777, 0.5061, 0.3764], ["O", 0.5161, 0.0623, 0.1897], ["O", 0.4936, 0.3781, 0.0355], ["O", 0.6342, 0.0468, 0.5887], ["Sn", 0.0307, 0.2114, 0.091], ["O", 0.3043, 0.9245, 0.0802], ["Sn", 0.9351, 0.538, 0.2929], ["La", 0.0894, 0.3579, 0.5349], ["Sn", 0.9213, 0.0406, 0.6607], ["La", 0.4566, 0.0089, 0.8111], ["O", 0.2457, 0.0609, 0.2783], ["O", 0.6612, 0.8603, 0.7757], ["O", 0.0549, 0.0279, 0.1146], ["O", 0.7408, 0.2141, 0.3814], ["La", 0.2234, 0.4972, 0.1903], ["O", 0.5852, 0.3175, 0.2408], ["O", 0.4774, 0.1878, 0.6846], ["Sn", 0.2931, 0.2588, 0.0171], ["Sn", 0.8443, 0.5888, 0.5867], ["O", 0.0381, 0.3765, 0.7501]]}, "run_times": ["r²SCAN and HSE06 on the channel's crystal in our DFT code (4 atoms): 11 s on 16 vCPUs (Intel Xeon).", "melt, quench and vibrations of the glass with PET-MAD, 6 runs (114 atoms): 973 to 2,774 s each on 4 vCPUs (AMD EPYC, Intel Xeon).", "r²SCAN relaxation of the glass in our DFT code, 6 runs (114 atoms): 178 to 932 s each on 16 vCPUs (AMD EPYC, Intel Xeon).", "levels of the glass in our DFT code, once with HSE06 and twice with dielectric-dependent PBE0, 6 runs (114 atoms): 423 to 770 s each on 16 vCPUs (AMD EPYC, Intel Xeon).", "melt and quench of the insulator on the channel with PET-MAD, 10 runs (291 atoms): 539 to 1,801 s each on 16 vCPUs (AMD EPYC, Intel Xeon).", "r²SCAN relaxation of the stack in our DFT code, 10 runs (381 atoms): 445 to 989 s each on 16 vCPUs (Intel Xeon)."]}